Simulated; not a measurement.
{"formula": "ZrTiAl2", "space_group": "P4/mmm", "property": "plasma frequency and Fermi velocity", "method": {"name": "r²SCAN", "program": "The DFT code and BoltzTraP2 26.3.1", "known_error": "In our tests on 28 metals, its plasma frequencies missed the measured ones by 13% in the median and were mostly too high, most of all in the magnets Fe and FeSn, at 1.7 and 2.6 times the measured."}, "notes": ["BoltzTraP2 interpolated the bands from 1596 irreducible k-points. The sums over the Fermi surface are at 300 K, without spin–orbit coupling, averaged over magnetic domains. The plasma frequency is Drude's, unscreened. All electrons are taken to have one mean free path λ, which isn't calculated. Correlations that make electrons heavier are left out.", "These are the figures of the magnetic order that is given, and can change much with that order.", "The remaining notes are on the crystal's structure and ground state.", "r²SCAN can give a metal moments that are too large, or that the real one lacks, and can choose the wrong order."], "caution": "The crystal's structure or ground state is in some doubt; see the notes after the results.", "structure": {"cell": {"a": 4.113, "c": 4.205}, "sites": [["Zr", "1a", 0, 0, 0], ["Ti", "1c", 0.5, 0.5, 0], ["Al", "2e", 0, 0.5, 0.5]], "relaxed_in": "r²SCAN", "starting_structure": "a calculated one from the Alexandria database"}, "values": {"plasma_frequency_eV": 3.74, "rms_fermi_velocity_1e5_m_per_s": 4.56, "resistivity_times_mean_free_path_1e-16_ohm_m2": 17.5, "lowest_plasma_frequency_eV": 3.63, "highest_plasma_frequency_eV": 3.79, "resistivity_times_mean_free_path_along_best_axis_1e-16_ohm_m2": 17.4, "resistivity_times_mean_free_path_along_worst_axis_1e-16_ohm_m2": 17.5}, "ground_state": {"method": "r²SCAN", "program": "dft", "energy_above_hull_meV_per_atom": 30, "magnetic_order": "antiferromagnetic"}, "notes_on_the_results": {"notes": ["The plasma frequency is 3.79 eV in the ab plane and 3.63 along c, with a root mean square of 3.74. On their own k-mesh, these sums have 0.46 states per eV and atom at the Fermi level.", "The resistivity times λ is 17.4 × 10⁻¹⁶ Ω m² in the ab plane and 17.5 along c, with a harmonic mean of 17.5.", "The remaining notes are on the crystal's structure and ground state.", "In its magnetic order, a distortion strains the crystal by up to 0.2%, which is averaged out in the structure that is given."]}, "run_times": {"this_property": ["r²SCAN single point with band energies, 8 runs (8 atoms, 576 k-points, spin-polarised): from 12 s (bands at 97 k-points) to 22 s (bands at 584 k-points) on 16 vCPUs (AMD EPYC), summing to 2.3 min.", "BoltzTraP2, band interpolation and Boltzmann transport, 4 runs (8 atoms, 12 bands): from 4 s (97 irreducible k-points) to 18 s (1,596 irreducible k-points) on 4 vCPUs (AMD EPYC), summing to 35 s.", "Together these used 39 vCPU-minutes."]}}